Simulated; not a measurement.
{"formula": "Y4RhPd3", "space_group": "Pmm2", "property": "optical response and colour of a metal", "method": {"name": "r²SCAN", "program": "dft", "known_error": "In our tests on 21 metals, its reflectance near 633 nm missed the measured one by 4 percentage points in the median, but by 19 to 28 in copper, TiN and AuAl₂, and in an earlier test by 38 in VN."}, "notes": ["The spectrum is that of independent particles, without local fields or spin–orbit coupling. The free electrons' damping isn't calculated, but taken as 0.1 eV. The transitions between bands are smeared by 0.1 eV, and their lifetimes, which would smooth peaks and dips, are left out.", "A reflectance is a flat surface's at normal incidence, and the colour is that of its mirror reflection in daylight. They and ε are means over polarisations. The film is free-standing and has that mean ε, and the sunlight is AM1.5G. The sphere is far smaller than the wavelength, and a value for a range is a mean over photon energy.", "The lowest plasmon is taken as the first energy at which ε₁ rises through zero with an ε₂ under 2, or under 5 if that zero is sharp. The strongest peak of energy loss can lie far higher. Over 8 eV ε₁ often grazes zero, so the plasmon can be many eV wide, and another zero could have counted. Its energy hasn't been tested against measurement."], "values": {"unscreened_plasma_energy_of_free_electrons_eV": 4.12, "least_unscreened_plasma_energy_over_polarisations_eV": 2.95, "polarisation_of_plasmon_and_onset": "along b", "lowest_plasmon_eV": 11.23, "interband_onset_eV": null, "reflectance_percent": {"450 nm": 47, "550 nm": 51, "633 nm": 53, "650 nm": 54}, "permittivity_at_633_nm": {"ε1": -1.3, "ε2": 17}, "interband_ε2": {"0.5 eV": 30, "0.75 eV": 25, "1 eV": 21, "1.25 eV": 22, "1.5 eV": 23, "2 eV": 16, "3 eV": 11, "5 eV": 6.5}, "plasmonic_quality_−ε1/ε2_at_633_nm": 0.08, "colour_CIELAB": {"L*": 77, "a*": 0, "b*": 4, "C*": 4}, "sunlight_absorbed_by_an_opaque_piece_percent": 44, "daylight_through_a_10_nm_film_percent": 28, "width_of_hyperbolic_range_eV": 0.0, "absorption_of_a_small_sphere_in_water_um2_per_um3": {"400 to 700 nm": 19, "700 to 1350 nm": 6.4}, "mean_interband_ε2_from_800_to_2500_nm": 23}, "structure": {"cell": {"a": 3.719, "b": 4.504, "c": 10.491}, "sites": [["Y", "1a", 0, 0, 0], ["Y", "1b", 0, 0.5, 0.2819], ["Y", "1c", 0.5, 0, 0.5136], ["Y", "1d", 0.5, 0.5, 0.7818], ["Rh", "1a", 0, 0, 0.7348], ["Pd", "1b", 0, 0.5, 0.5586], ["Pd", "1c", 0.5, 0, 0.2296], ["Pd", "1d", 0.5, 0.5, 0.0615]], "relaxed_in": "r²SCAN", "starting_structure": "a calculated one from the Alexandria database"}, "ground_state": {"method": "r²SCAN", "program": "dft", "energy_above_hull_meV_per_atom": 11, "magnetic_order": "none"}, "notes_on_the_results": {"notes": ["The free electrons' plasma energy is 4.12 eV (4.2 along a, 5.0 along b and 2.9 along c). The plasmon is given for light polarised along b, where the crystal conducts best. That polarisation's ε₁ first rises through zero at 2.47 eV, but with an ε₂ of 11 that is too damped to count as a plasmon. The lowest zero that is sharp, or has little loss, is the plasmon at 11.23 eV.", "For light polarised along b, the ε₂ of the transitions between bands is already over 1 at 0.3 eV, the lowest energy that is looked at, so no onset is given. A clear window, in which it stays under 1 just above the plasmon, is looked for only where the plasmon lies under 5 eV.", "At 633 nm, by axis, ε is −4.9 + 18i along a, −2.9 + 14i along b and 3.9 + 19i along c. Depending on the polarisation, it reflects 58% along a, 52% along b and 49% along c, a contrast of 9 points.", "The absorption of a small sphere of it in water has no strong, clear peak between 0.5 and 5 eV, but rises to 77 μm² per μm³ by 5 eV. The sphere's plasmon needs ε₁ near −3.5 and a small ε₂.", "From 0.67 eV to 1.54 eV, ε₁ is negative for one polarisation and positive for another, and that is the widest of several such stretches. But to count as hyperbolic it has to be larger in size than ε₂ in both, and no such range is 0.05 eV wide. Within that stretch it comes nearest at 1.08 eV, where ε is −11 + 23i along a, −7.2 + 14i along b and 9.9 + 27i along c."]}, "run_times": {"this_property": ["r²SCAN single point with independent-particle optics (8 atoms, 336 k-points, 168-point k-mesh for the optics, 150 bands, k·p interpolation between the k-points): 2.3 min on 4 vCPUs (AMD EPYC)."]}}